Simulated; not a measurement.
{"formula": "CmSiO4", "space_group": "I4_1/amd", "property": "relaxed structure and formation energy", "method": {"name": "r²SCAN", "program": "dft", "known_error": "On compounds of Pa to Cm in our tests, with or without rVV10, it missed over 50 measured formation enthalpies by 0.07 to 0.08 eV per atom and 147 volumes by 2.2% on average."}, "notes": ["DFT took every step of the relaxation. No distortion of lower symmetry was looked for, except any that an order of spins or orbitals brings, so the crystal may be unstable against one.", "The values with spin–orbit coupling rest on a further run, with no atom moved and the spins started along c. All the others leave it out. With Pa to Cm we haven't tested the coupling's effect on the formation energy against measurement, and it can differ much between functionals and between programs.", "The hull is built from a list of measured and predicted phases of these elements, in the same method. Most of those were relaxed by a learned potential and then loosely by DFT, which in a few left the potential's cell as it was.", "In our tests the cohesive energies of Th to Cm missed by up to 1 eV per atom.", "The density takes Cm's mass number as 247.", "The states at the Fermi level are averaged over about 0.1 eV.", "Our list of phases has no other structure of this formula, so none was compared.", "Nearly all the compounds of Cm from which the hull is built are copies of like elements' compounds, so a missing competing phase is likelier than usual.", "A partly filled 5f shell has several states in r²SCAN, and a calculation can end in one that is up to 0.1 eV per atom above the lowest, with another gap and another ranking of the magnetic orders.", "The moments on curium are the spins alone, without the orbital moment, which opposes the spin and is usually as large or larger. The real moments on curium, and their order, may be quite different, or they may vanish.", "Curium has no stable isotope, so this crystal is radioactive.", "r²SCAN can choose the wrong magnetic order in a metal."], "caution": "Some of these results are doubtful; see the notes after them.", "values": {"formation_energy_eV_per_atom": -2.973, "energy_above_hull_meV_per_atom": 101, "cohesive_energy_eV_per_atom": 6.27, "band_gap_eV": 0.0, "states_at_fermi_level_per_eV_per_atom": 0.4, "unenhanced_sommerfeld_coefficient_mJ_per_K2_per_mol_of_atoms": 0.95, "density_g_per_cm3": 7.34, "volume_Å3_per_atom": 12.79, "magnetic_order": "ferromagnetic", "kind_of_order_is_decided_in_this_method": true, "net_moment_μB_per_formula_unit": 6.0, "formation_energy_with_spin_orbit_eV_per_atom": -2.997, "band_gap_with_spin_orbit_eV": 0.0, "states_at_fermi_level_with_spin_orbit_per_eV_per_atom": 0.61, "dimensions_of_bonding": 3, "is_polar": false, "nearest_neighbours_Å": {"Si–O": 1.63, "Cm–O": 2.31}, "neighbours": {"Cm": "8 O (4 at 2.31 and 4 at 2.43 Å) [distorted CmO₈ triangular dodecahedron]", "Si": "4 O at 1.63 Å [SiO₄ tetrahedron, angles 100 to 114°]", "O": "1 Si at 1.63 Å and 2 Cm at 2.31 and 2.43 Å"}, "shortest_distances_of_other_pairs_Å": {"Cm–Si": 3.13, "Cm–Cm": 3.83, "Si–Si": 3.83}, "lowest_mixture_of_other_formulas": [{"formula": "Cm2Si2O7", "space_group": "P4_1", "share_of_atoms": 0.917, "formation_energy_eV_per_atom": -3.35, "structure_is_by_analogy": true}, {"formula": "O2", "space_group": "C2/m", "share_of_atoms": 0.083, "formation_energy_eV_per_atom": -0.028, "structure_is_from": "the Materials Project"}], "energy_above_that_mixture_meV_per_atom": 101}, "structure": {"origin_choice": 2, "cell": {"a": 6.997, "c": 6.27}, "sites": [["Cm", "4a", 0, 0.75, 0.125], ["Si", "4b", 0, 0.25, 0.375], ["O", "16h", 0, 0.0718, 0.2081]], "relaxed_in": "r²SCAN", "before_relaxation": {"source": "a guess, made by putting other elements into another crystal's structure, with its cell estimated from like compounds, by learned potentials and a fit to DFT's volumes", "space_group": "I4_1/amd", "origin_choice": 2, "cell": {"a": 7.046, "c": 6.264}, "sites": [["Cm", "4a", 0, 0.75, 0.125], ["Si", "4b", 0, 0.25, 0.375], ["O", "16h", 0, 0.0708, 0.2067]]}}, "notes_on_the_results": {"notes": ["Through its 8 O, Cm shares edges with 4 Cm and 2 Si, and corners with 4 Si. Through its 4 O, Si shares edges with 2 Cm, and corners with 4 Cm.", "The formation energy is relative to antiferromagnetic distorted double hcp Cm, diamond Si and O₂ molecules.", "The relaxed crystal is itself among the listed phases, one built by analogy with a form of CeSiO₄.", "r²SCAN puts the filled 5f levels of curium too high and the empty ones too low, which can close a gap, and then makes its magnetic order unreliable. Such salts are usually insulators, so the real crystal may well have a gap.", "Spin–orbit coupling's change in the states at the Fermi level is so large that it may come from a sharp peak in the density of states, and is then unreliable."]}, "run_times": {"relaxation_and_ground_state": ["r²SCAN single point, 10 runs (12 atoms, spin-polarised): from 10 s (4×4×4 k-mesh) to 57 s (5×5×5 k-mesh, light settings) on 4 vCPUs, summing to 5.1 min.", "r²SCAN single point, 8 runs (spin-polarised): from 11 s (12 atoms, 576 k-points) to 44 s (48 atoms, 64 k-points, light settings) on 16 vCPUs (Intel Xeon), summing to 2.8 min.", "r²SCAN relaxation, 2 runs (12 atoms, 256 k-points, spin-polarised): 32 s (6 steps) and 82 s (11 steps) on 16 vCPUs (Intel Xeon).", "r²SCAN single point with band energies, 2 runs (12 atoms, 576 k-points, spin-polarised): 17 s (bands at 22 k-points) and 26 s (bands at 146 k-points) on 16 vCPUs (Intel Xeon).", "r²SCAN single point with density of states (12 atoms, 5×5×5 k-mesh, 10×10×10 k-mesh for the density of states, spin-polarised): 12 s on 16 vCPUs (Intel Xeon).", "r²SCAN+SOC single point with density of states (12 atoms, 5×5×5 k-mesh, 10×10×10 k-mesh for the density of states): 78 s on 16 vCPUs (Intel Xeon).", "Together these used 2.2 vCPU-hours."]}}